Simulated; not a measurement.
{"formula": "Ca2Y2Pd3", "space_group": "R-3m", "property": "orbital make-up of the electronic states", "method": {"name": "r²SCAN, with Löwdin's projections of the states", "program": "our DFT code", "known_error": "In our tests on 61 crystals, our DFT code and VASP agreed within 0.05 eV on a centre and 1 point on a share nine times in ten, but another choice of orbitals often changes a share by 10 to 60% of itself, and typically moves a centre by 0.1 eV, or by 0.3 for an early metal's d and 0.7 for a metal's p."}, "notes": ["Our DFT code projects the states on free atoms' orbitals, made orthogonal by Löwdin's method, and our own script averages over energy, so counts and shares are approximate.", "A shell's centre is the mean energy of the middle 80% of its filled states, over all its element's atoms, and its marks are the means around their 10% and 90% points. Its count includes its share of the bonds, so a formally empty shell has one too.", "Energies are from the Fermi level, and states are counted down to −12 eV, or −17 for Y 4d. A shell may have gaps between its marks, so its centre is a mean and needn't be a level. Weight in a distant band can pull a mark far out, and the centre too.", "Densities of states are of both spins, and are converged to about 5%, except beside narrow peaks and in dips. Those at the Fermi level are averaged over about 0.1 eV, so beside a steep edge they take in its tail.", "The rest of the states lies in shells that aren't named, such as most elements' outer s, or in no orbital, as between the atoms. Most metals' empty p shells aren't projected on, so their neighbours' counts and shares take in part of that weight.", "The empty d shell of Ca is projected on for the shares, and not for the counts.", "The d shells of Ca and Y are wide enough to take in part of the neighbours' states, so their weight in the filled states and at the Fermi level can be too high."], "values": {"filled_shells": {"Y 4d": {"electrons_per_atom": 2.1, "centre_eV": -2.22, "lower_mark_eV": -4.1, "upper_mark_eV": -0.2}, "Pd 4d": {"electrons_per_atom": 9.4, "centre_eV": -3.3, "lower_mark_eV": -4.0, "upper_mark_eV": -2.5}}, "states_at_the_fermi_level_per_eV_per_atom": 0.81, "mean_states_per_eV_per_atom_in_ranges_from_the_fermi_level": {"−1.5 to 0 eV": 0.44, "−0.3 to 0 eV": 0.71, "0 to 0.3 eV": 0.6, "0 to 1.5 eV": 0.71}, "shares_at_the_fermi_level_percent": {"Y 4d": 41, "Ca 3d": 22, "Pd 4d": 7, "the rest": 31}, "states_at_the_fermi_level_per_eV_per_atom_of_its_element": {"Ca 3d": 0.61, "Y 4d": 1.16, "Pd 4d": 0.13}}, "structure": {"cell": {"a": 4.894, "c": 24.724}, "sites": [["Ca", "6c", 0, 0, 0.1262], ["Y", "6c", 0, 0, 0.3759], ["Pd", "3a", 0, 0, 0], ["Pd", "6c", 0, 0, 0.2583]], "relaxed_in": "r²SCAN", "starting_structure": "a calculated one from the Alexandria database"}, "ground_state": {"method": "r²SCAN", "program": "our DFT code", "energy_above_hull_meV_per_atom": 55, "magnetic_order": "none"}, "notes_on_the_results": {"notes": ["Within 1.5 eV of the Fermi level the density of states, per eV and atom and averaged over about 0.1 eV, is highest (1.20) at +1.40 eV. Within 1.5 eV of the Fermi level it is lowest (0.24) at −0.50 eV."]}, "run_times": {"this_property": ["Our DFT code, r²SCAN single point with density of states, 2 runs (7 atoms, 9×9×9 k-mesh, 16×16×16 k-mesh for the density of states): 22 to 23 s each on 16 vCPUs (AMD EPYC).", "Of these, the runs added for the analysis of the shells (methods run: r²SCAN) used 6.1 vCPU-minutes.", "Of these, the runs added for the analysis of the Fermi level (methods run: r²SCAN) used 5.9 vCPU-minutes.", "A calculation may also rest on runs that weren't added for it."]}}